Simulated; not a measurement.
{"formula": "CoIr6Pt", "space_group": "C2/m", "property": "electric field gradients and quadrupole couplings", "method": {"name": "r²SCAN", "program": "dft", "known_error": "These runs use the DFT code's usual PAW data, as the ground state did."}, "notes": ["The gradients are for atoms at rest. Vzz is the tensor's principal value of largest size. A coupling is the size of eQVzz/h, for the isotope's tabulated quadrupole moment Q (Stone, IAEA, INDC(NDS)-0833, 2021). A site's number counts its element's sites in the structure's order.", "Spin–orbit coupling is left out, which can move the gradients at and beside Ir and Pt. In our tests it moved some heavy elements' by next to nothing, and Bi's in Bi₂Se₃ by over half.", "We haven't compared a gradient at Pt with measurement, so the known error doesn't cover it.", "The gradients are those of the magnetic state, whose order, uneven filling of the orbitals or slight distortion can give a site a gradient or an asymmetry that the structure's symmetry forbids. Where it makes a site's atoms differ, the largest is given. An NQR line leaves out the hyperfine field of that order, which would split it.", "The remaining notes are on the crystal's structure and ground state.", "r²SCAN puts the magnetic metals Cr, Fe and Co too low in energy beside many of their compounds, so one that has been made can seem unstable, most of all where that element is among its competing phases.", "r²SCAN can give a metal moments that are too large, or that the real one lacks, and can choose the wrong order."], "caution": "Some of these results are doubtful; see the notes after them.", "structure": {"cell": {"a": 8.542, "b": 3.827, "c": 7.655, "beta": 116.54}, "sites": [["Co", "2a", 0, 0, 0], ["Ir", "4i", 0.245, 0, 0.3668], ["Ir", "4i", 0.2539, 0, 0.8814], ["Ir", "4i", 0.4999, 0, 0.2457], ["Pt", "2c", 0, 0, 0.5]], "relaxed_in": "r²SCAN", "starting_structure": "a calculated one from the Alexandria database"}, "values": {"sites": {"Co": {"Vzz_1e21_V_per_m2": 1.18, "asymmetry": 0.55, "isotope": "59Co", "quadrupole_coupling_size_MHz": 12.0, "highest_NQR_line_MHz": 2.49}, "Ir1": {"Vzz_1e21_V_per_m2": 1.7, "asymmetry": 0.12, "Vzz_axis": "at 55° to its shortest bond (to Co)", "isotope": "191Ir", "quadrupole_coupling_size_MHz": 33.6, "highest_NQR_line_MHz": 16.8}, "Ir2": {"Vzz_1e21_V_per_m2": 5.25, "asymmetry": 0.34, "Vzz_axis": "at 43° to its shortest bond (to Ir)", "isotope": "191Ir", "quadrupole_coupling_size_MHz": 104, "highest_NQR_line_MHz": 52.8}, "Ir3": {"Vzz_1e21_V_per_m2": -3.63, "asymmetry": 0.17, "Vzz_axis": "at 52° to its shortest bond (to Ir)", "isotope": "191Ir", "quadrupole_coupling_size_MHz": 71.6, "highest_NQR_line_MHz": 35.9}, "Pt": {"Vzz_1e21_V_per_m2": -3.31, "asymmetry": 0.22}}}, "ground_state": {"method": "r²SCAN", "program": "dft", "energy_above_hull_meV_per_atom": 69, "magnetic_order": "ferromagnetic"}, "notes_on_the_results": {"notes": ["By Löwdin's projections in the DFT code, Ir1's d orbitals hold 7.92 electrons, and dxy + dx²−y² − (dxz + dyz)/2 − dz² is +0.01, with z along the axis of Vzz; Ir2's d orbitals hold 7.90 electrons, and dxy + dx²−y² − (dxz + dyz)/2 − dz² is −0.02, with z along the axis of Vzz; Ir3's d orbitals hold 7.87 electrons, and dxy + dx²−y² − (dxz + dyz)/2 − dz² is +0.06, with z along the axis of Vzz. These counts move charge from anions to cations, so they compare only between sites with like neighbours, and to about 0.03 electron. A positive imbalance makes Vzz more positive, but uneven p orbitals, which aren't counted, often outweigh it.", "The gradient at Pt is what is left of large parts that cancel.", "The gradient at Ir1, Ir2 and Ir3 is less sure than the known error says.", "At Co and Pt, a coarser mesh of k-points may change the gradient by up to a quarter, or by 0.04 × 10²¹ V/m² where it is small."]}, "run_times": {"this_property": ["r²SCAN single point with electric field gradients (8 atoms, 3,872 k-points, spin-polarised): 5.9 min on 16 vCPUs (Intel Xeon).", "r²SCAN single point with electric field gradients on a coarser k-mesh as a check (8 atoms, 1,944 k-points, spin-polarised): 3.6 min on 16 vCPUs (Intel Xeon).", "r²SCAN single point (8 atoms, 864 k-points, spin-polarised): 66 s on 16 vCPUs (AMD EPYC).", "Together these used 2.8 vCPU-hours."]}}